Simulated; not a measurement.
{"formula": "Ca2Rh5InGe2", "space_group": "P4/mbm", "property": "plasma frequency and Fermi velocity", "method": {"name": "r²SCAN", "program": "The DFT code and BoltzTraP2 26.3.1", "known_error": "In our tests on 28 metals, its plasma frequencies missed the measured ones by 13% in the median and were mostly too high, most of all in the magnets Fe and FeSn, at 1.7 and 2.6 times the measured."}, "notes": ["BoltzTraP2 interpolated the bands from 1064 irreducible k-points. The sums over the Fermi surface are at 300 K, without spin–orbit coupling. The plasma frequency is Drude's, unscreened. All electrons are taken to have one mean free path λ, which isn't calculated. Correlations that make electrons heavier are left out."], "structure": {"cell": {"a": 9.942, "c": 3.46}, "sites": [["Ca", "4g", 0.1734, 0.6734, 0], ["Rh", "2c", 0, 0.5, 0.5], ["Rh", "8j", 0.0685, 0.2115, 0.5], ["In", "2a", 0, 0, 0], ["Ge", "4g", 0.3748, 0.8748, 0]], "relaxed_in": "r²SCAN", "starting_structure": "a calculated one from the Alexandria database"}, "values": {"plasma_frequency_eV": 3.51, "rms_fermi_velocity_1e5_m_per_s": 4.72, "resistivity_times_mean_free_path_1e-16_ohm_m2": 19.7, "lowest_plasma_frequency_eV": 2.29, "highest_plasma_frequency_eV": 5.14, "resistivity_times_mean_free_path_along_best_axis_1e-16_ohm_m2": 9.23, "resistivity_times_mean_free_path_along_worst_axis_1e-16_ohm_m2": 45.7}, "ground_state": {"method": "r²SCAN", "program": "dft", "energy_above_hull_meV_per_atom": 0, "magnetic_order": "none"}, "notes_on_the_results": {"notes": ["The plasma frequency is 2.29 eV in the ab plane and 5.14 along c, with a root mean square of 3.51. On their own k-mesh, these sums have 0.36 states per eV and atom at the Fermi level.", "The resistivity times λ is 45.7 × 10⁻¹⁶ Ω m² in the ab plane and 9.23 along c, with a harmonic mean of 19.7."]}, "run_times": {"this_property": ["r²SCAN single point with band energies, 10 runs (20 atoms, 126 k-points): from 22 s (bands at 36 k-points) to 71 s (bands at 320 k-points) on 16 vCPUs, summing to 7.6 min.", "BoltzTraP2, band interpolation and Boltzmann transport, 5 runs (20 atoms, 9 bands): from 3 s (36 irreducible k-points) to 10 s (1,064 irreducible k-points) on 4 vCPUs (AMD EPYC), summing to 23 s.", "Together these used 2.1 vCPU-hours."]}}